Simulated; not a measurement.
{"fragment": "Zr(N(CH3)2)Cp", "formula": "ZrC7H11N", "abbreviations": {"Cp": "cyclopentadienyl, C5H5"}, "face": "ZrSi₂(021)", "about": "Part of a network of reactions for the thermal atomic layer deposition of ZrSi2 on itself. The slab was cut from the crystal at rev-vdW-DF2's lattice (a = 3.698, b = 14.789, c = 3.674 Å), and is 8.9 Å thick, with its lowest 56% of atoms held and Si outermost. In rev-vdW-DF2 it had the lowest surface energy, by only 2.8%, of 36 endings of 9 low-index faces that aren't polar, each in its smallest cell, at chemical potentials midway between those of the film's equilibria with its two neighbouring solids. In rev-vdW-DF2's tests of this slab with Cl, CO and an adatom, a finer k-mesh than the energies' moved an energy of adsorption by up to 0.02 eV (1.3%), a wider cell (where the site was the same) by 0.03 eV (2.3%), and more held layers by 0.10 eV (7.1%), where the percentages are of those energies' mean size. By rev-vdW-DF2's static energies this ending would take up more Si even at the film's Si-poor limit, so a lone fragment here binds to a face that would probably be partly covered.", "method": "Plane-wave PAW DFT. rev-vdW-DF2 made the structures and vibrations, from starts that learned potentials proposed, and r²SCAN+rVV10, optB88-vdW and RPBE are single points on those structures. optB88-vdW is close kin to rev-vdW-DF2, so their agreement shows little, and RPBE has no dispersion, so it binds large fragments too weakly. A star marks what is adsorbed. Each fragment is alone in its cell on a clean face, where a film that grows is crowded and rough. Energies are electronic, with no zero-point energy unless they say so. The slab is Zr18Si36, with its lowest 30 atoms held, in a cell of 0.92 nm² by 27.5 Å, with a dipole correction. Its k-mesh is 2×2 shifted for structures and 3×3 for energies, which are extrapolated from a Gaussian smearing of 0.2 eV. Each energy had a search for lower electronic states. rev-vdW-DF2's also tested for a magnet, and the other methods have spin only where it found one. Free molecules and solids were relaxed in rev-vdW-DF2 too, in cells and meshes of their own, and each method has one cutoff for them and the slab. Atoms count as bonded within 1.22 times the sum of their covalent radii plus 0.1 Å, and hollows of different stacking aren't told apart. Wavenumbers are with the slab held still, so by the reduced mass the stretch of a bond to one of its atoms is too low, by up to about half where that atom is much the lighter.", "search": "The learned potential PET-MAD relaxed 112 starts, which were made by docking it at random sites. It then tried 96 changes to the lowest. Another learned potential relaxed 144 more starts. DFT relaxed 5 of the proposed structures.", "known_errors": ["Against 9 binding energies of H, O and small molecules on Ru, Rh and Ir, derived from measurements, the mean absolute error was 0.33 eV (29% of the mean size) in rev-vdW-DF2, 0.49 (43%) in r²SCAN+rVV10, 0.33 (29%) in optB88-vdW and 0.29 (25%) in RPBE. In rev-vdW-DF2, all of them were too strong. RPBE's error is mostly that of NH₃ and two alkanes, which it binds too weakly or not at all. In rev-vdW-DF2, 7 differences between them of over 0.2 eV (0.61 on average) were 25% off, and 100% had the right sign. So rev-vdW-DF2 missed our pass mark (0.2 eV and 25%, with differences under 50% off and 85% right in sign). Trends between faces are barely tested. No measured case had a halogen, a precursor or a large ligand, or was on Mo or a compound.", "In all 26 whole reactions that were checked against tabulated enthalpies (of metal halides, carbonyls and RuO₄), all four methods put the way from the gaseous precursor to the film too far uphill, by a mean 1.6 to 1.9 eV a molecule (47% to 57% of the mean size). Their spread doesn't show this error, and how it's shared among the steps is unknown.", "A random 75 early fragments were searched again, about three times as hard and from another seed. In rev-vdW-DF2 that found a state over 0.1 eV lower (3% of a mean formation energy) in 6 of them, by at most 0.8 eV. The larger ones among them had had about 50 to 65 starts on PET-MAD, where later ones have 112."], "first_starts_that_became_something_else_on_PET-MAD": {"ZrH(cyclo[CCHCHCHCH])(N(CH3)2)*": 4}, "formation_energy_eV": {"reaction": "Zr(solid) + 7 CH4(g) + NH3(g) → Zr(N(CH3)2)(Cp)* + 10 H2(g)", "rev-vdW-DF2": 3.93, "r²SCAN+rVV10": 4.62, "optB88-vdW": 3.83, "RPBE": 6.57, "range": "2.74 eV, 58% of their mean size (0.79 eV without RPBE)", "signs": "agree"}, "in_rev-vdW-DF2": {"bonded": "Zr to 3 Si and 3 Zr; N to 1 Zr", "bonds_to_the_slab_Å": {"Zr1–Si(s)": [2.62, 2.76, 3.08], "Zr1–Zr(s)": [3.25, 3.55, 3.78], "N6–Zr(s)": [2.41]}, "own_bonds_Å": {"Zr1–N6": 2.26, "C2–N6": 1.47, "N6–C7": 1.48, "Zr1–C11": 2.51, "Zr1–C13": 2.51, "C11–C13": 1.42, "Zr1–C15": 2.52, "C13–C15": 1.42, "Zr1–C17": 2.54, "C15–C17": 1.42, "Zr1–C19": 2.54, "C11–C19": 1.42, "C17–C19": 1.42}, "bader_charge_e": 0.49, "bader_charges_e": {"Zr1": 1.63, "C2": 0.29, "N6": -1.18, "C7": 0.29, "C11": -0.15, "C13": -0.14, "C15": -0.17, "C17": -0.14, "C19": -0.16}, "work_function_eV": {"clean": 4.95, "with_it": 3.87}, "d_band_centre_of_the_bonded_atoms_when_clean_eV": 1.3, "largest_move_of_a_slab_atom_Å": 0.26, "wavenumbers_cm-1": "42 60 77 96 103 143 154 155 197 242 259 277 286 299 309 314 415 488 595 599 780 787 797 825 831 877 883 885 999 1002 1006 1045 1049 1056 1078 1106 1120 1175 1242 1355 1359 1377 1400 1412 1416 1421 1423 1432 1438 2862 2871 2914 2921 2948 2991 3108 3123 3134 3139 3157", "poses_and_their_eV_above_it_on_the_structures_mesh": [["Zr to 3 Si and 3 Zr; N to 1 Zr", 0.0], ["Zr to 4 Si and 2 Zr; N to 1 Si", 0.01], ["Zr to 4 Si and 2 Zr; N to 1 Si", 0.21]], "structure_Å": "Zr1 0.00 0.00 1.16; C2 -2.82 0.43 2.45; H3 -2.68 0.10 3.50; H4 -2.40 1.45 2.36; H5 -3.91 0.50 2.26; N6 -2.18 -0.51 1.51; C7 -2.47 -1.86 2.02; H8 -3.56 -1.99 2.16; H9 -2.13 -2.64 1.32; H10 -1.99 -2.05 3.00; C11 0.80 -1.50 3.00; H12 0.50 -2.54 2.98; C13 0.10 -0.43 3.63; H14 -0.83 -0.52 4.18; C15 0.83 0.77 3.41; H16 0.55 1.76 3.75; C17 2.00 0.44 2.67; H18 2.78 1.13 2.36; C19 1.98 -0.96 2.42; H20 2.74 -1.52 1.89; Si(s) 0.11 0.05 -1.92; Zr(s) 2.45 -1.48 -1.32; Zr(s) -2.51 -0.39 -0.87; Zr(s) -0.43 2.69 -1.12; Si(s) -0.13 -2.05 -0.48; Si(s) 1.86 1.23 -0.47"}, "run_times": ["a search for a fragment's poses with the learned potential PET-MAD (74 atoms): 669 s on 16 vCPUs (AMD EPYC).", "relaxations with a learned potential, and not DFT (74 atoms): 24 s on one shared H100.", "rev-vdW-DF2 relaxation of a slab, 6 runs (54 to 74 atoms): 18 to 348 s each on 16 vCPUs (AMD EPYC, Intel Xeon).", "rev-vdW-DF2 single point on a slab, with a search for lower electronic states, 4 runs (54 to 74 atoms): 10 to 330 s each on 16 vCPUs (AMD EPYC, Intel Xeon).", "r²SCAN+rVV10 single point on a slab, with a search for lower electronic states, 2 runs (54 to 74 atoms): 77 to 227 s each on 16 vCPUs (AMD EPYC, Intel Xeon).", "optB88-vdW single point on a slab, with a search for lower electronic states, 2 runs (54 to 74 atoms): 41 to 75 s each on 16 vCPUs (Intel Xeon).", "RPBE single point on a slab, with a search for lower electronic states, 2 runs (54 to 74 atoms): 33 to 42 s each on 16 vCPUs (Intel Xeon).", "rev-vdW-DF2 force constants of an adsorbate by finite differences in the DFT code, 4 runs (74 atoms): 237 to 684 s each on 16 vCPUs (AMD EPYC, Intel Xeon)."]}